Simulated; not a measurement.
{"formula": "C13H7Cl3O2", "space_group": "P-1", "property": "refractive index and optical absorption", "method": {"name": "r²SCAN+rVV10 by independent particles, moved to HSE06's gap, without excitons, local fields, phonons or spin–orbit coupling", "program": "dft", "known_error": "In our tests on three crystals of molecules or rare-gas atoms the refractive index was 6 to 9% too high, partly because their relaxed cells are denser than the measured ones."}, "notes": ["Local fields, which are strong in a molecule or a molecular ion, would lower the index most along its bonds, and can halve the birefringence, though they hardly changed a carbonate's.", "The onsets rest on HSE06's gap, which is too narrow in such crystals, and leave out excitons, which lower a real edge and so take back much of that error, or reverse it. In our two tests, that gap lay 0.3 and 0.4 eV above the measured edge of absorption.", "Coordinates of k are in the reciprocal axes of the conventional cell.", "The remaining notes are on the crystal's structure and ground state.", "In a crystal of molecules, the gap in r²SCAN+rVV10 was typically 35 to 45% narrower than by G₀W₀ in our tests."], "values": {"refractive_index_at_long_wavelengths": 1.81, "electronic_permittivity": 3.26, "refractive_index_at_589_nm": 1.86, "refractive_index_at_589_nm_by_polarisation": {"at 37° from a": 1.72, "at 42° from b": 1.78, "at 45° from c": 2.05}, "birefringence_at_long_wavelengths": 0.283, "birefringence_at_589_nm": 0.327, "abbe_number": 21, "onset_of_direct_absorption_at_1_per_μm_eV": 4.34, "onset_above_band_gap_eV": 0.09, "onset_of_direct_absorption_at_10_per_μm_eV": 4.51, "direct_absorption_at_589_nm_per_μm": 0, "efficiency_of_an_ideal_solar_cell_0.5_μm_thick_by_direct_absorption_percent": 0.0}, "structure": {"cell": {"a": 7.074, "b": 7.857, "c": 11.583, "alpha": 95, "beta": 100.4, "gamma": 106.04}, "sites": [["C", "2i", 0.0211, 0.3648, 0.1085], ["C", "2i", 0.0776, 0.2555, 0.0297], ["C", "2i", 0.1032, 0.6171, 0.2705], ["C", "2i", 0.1672, 0.4965, 0.1922], ["C", "2i", 0.2264, 0.0411, 0.5969], ["C", "2i", 0.2244, 0.8782, 0.5385], ["C", "2i", 0.2542, 0.1897, 0.5381], ["C", "2i", 0.2495, 0.8631, 0.422], ["C", "2i", 0.2841, 0.1789, 0.4228], ["C", "2i", 0.2825, 0.0156, 0.3661], ["C", "2i", 0.2815, 0.2799, 0.0351], ["C", "2i", 0.3712, 0.5187, 0.1957], ["C", "2i", 0.4295, 0.4107, 0.117], ["H", "2i", 0.0336, 0.8474, 0.0353], ["H", "2i", 0.1369, 0.6519, 0.8944], ["H", "2i", 0.2022, 0.05, 0.6866], ["H", "2i", 0.2493, 0.3152, 0.5824], ["H", "2i", 0.3084, 0.2947, 0.3769], ["H", "2i", 0.4124, 0.5711, 0.8802], ["H", "2i", 0.4846, 0.6227, 0.2589], ["O", "2i", 0.0609, 0.3602, 0.7436], ["O", "2i", 0.2577, 0.7053, 0.3652], ["Cl", "2i", 0.1883, 0.6912, 0.6095], ["Cl", "2i", 0.327, 0.9979, 0.2244], ["Cl", "2i", 0.3527, 0.1393, 0.9395]], "relaxed_in": "r²SCAN+rVV10", "starting_structure": "a measured one from the Crystallography Open Database"}, "ground_state": {"method": "r²SCAN+rVV10", "program": "dft", "energy_above_hull_meV_per_atom": 270, "magnetic_order": "none"}, "notes_on_the_results": {"notes": ["Every transition is moved up by 0.81 eV, which makes the least direct gap 4.32 eV, as in HSE06. The band gap in HSE06 is 4.25 eV, and without phonons nothing is absorbed between the two.", "The transition across r²SCAN+rVV10's least direct gap, at the zone-boundary point k = (0.5, −0.5, 0), is forbidden or nearly so: its Kane energy 2|p|²/m is under 0.01 eV. The first transition at that point whose mean Kane energy is 1 eV or more lies 0.44 eV higher.", "Some polarisation reaches 1 per μm at 4.33 eV, and at 4.42 eV all of them do, a spread of 0.10 eV. The first polarisation lies at 20° from c and the last at 35° from a, 87° apart.", "Up to 11 eV, the mean ε₂, smoothed by 0.1 eV, has peaks of 3.9 at 4.7 eV, 6.6 at 5.8 eV, 1.5 at 7.8 eV and 1.7 at 9.6 eV."]}, "run_times": {"this_property": ["HSE06 single point with band energies (50 atoms, 12 k-points, bands at 6 k-points): 24 s on 32 vCPUs (Intel Xeon).", "r²SCAN+rVV10 single point with independent-particle optics (50 atoms, 36 k-points, 18-point k-mesh for the optics, 228 bands, k·p interpolation between the k-points): 34 s on 16 vCPUs (AMD EPYC).", "r²SCAN+rVV10 single point with independent-particle optics (50 atoms, 36 k-points, 1 k-point for the optics, 81 empty bands): 35 s on 16 vCPUs (AMD EPYC).", "Together these used 31 vCPU-minutes."]}}